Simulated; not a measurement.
{"formula": "Fe2CoAl2B2", "space_group": "Cmmm", "property": "magnetocrystalline anisotropy and orbital moments", "method": {"name": "r²SCAN with spin–orbit coupling, in the projected form, by second variation, summed by tetrahedra", "program": "dft", "known_error": "On 20 ferromagnetic metals in our tests, given their measured structures and orders, it had the measured easy direction for 16 and the anisotropy constant within a factor of two for 10, but another order can reverse its sign. r²SCAN has no unique form for spins that can tilt. On 60 random magnets with small cells, in the DFT code but with smearing, older PAW data and coarser k-meshes, the spin–orbit part in its multicollinear form, which we trust less, differed from the projected form's by a median of 21%, and had the other sign for 6. In the projected form, second variation came within 10% of self-consistent runs for 56 of the 58 of those that had both."}, "notes": ["The anisotropy is for 0 K, and includes the dipolar energy. We haven't tested the orbital moments against measurements.", "The remaining notes are on the crystal's structure and ground state.", "r²SCAN puts the magnetic metals Cr, Fe and Co too low in energy beside many of their compounds, so one that has been made can seem unstable, most of all where that element is among its competing phases.", "r²SCAN can give a metal moments that are too large, or that the real one lacks, and can choose the wrong order."], "caution": "The crystal's structure or ground state is in some doubt; see the notes after the results.", "values": {"anisotropy_constant_MJ_per_m3": 0.072, "anisotropy_energy_meV_per_magnetic_atom": 0.01, "easy_axis": "a", "hard_axis": "c", "direction_is_clear_of_the_k_point_error": true, "orbital_moments_μB": {"spins along a": {"Fe": 0.028, "Co": 0.026}, "spins along b": {"Fe": 0.019, "Co": 0.024}}}, "structure": {"cell": {"a": 2.911, "b": 16.719, "c": 2.829}, "sites": [["Fe", "4i", 0, 0.183, 0], ["Co", "2a", 0, 0, 0], ["Al", "4j", 0, 0.4173, 0.5], ["B", "4j", 0, 0.2795, 0.5]], "relaxed_in": "r²SCAN", "starting_structure": "a calculated one, made by putting other elements into a structure from the Materials Project or the Crystallography Open Database and relaxing it with the learned potential PET-OMat"}, "ground_state": {"method": "r²SCAN", "program": "dft", "energy_above_hull_meV_per_atom": 6, "magnetic_order": "antiferromagnetic", "kind_of_order_is_decided_in_this_method": false}, "notes_on_the_results": {"notes": ["In the calculated order, spins are parallel out to 2.67 Å, and opposed in all of the Co–Co pairs at 2.83 Å and in all of the Fe–Fe pairs at 2.83 Å. The real crystal's pattern can be another.", "Spin–orbit coupling is added to the collinear state by second variation. In r²SCAN the spin moments within atomic spheres are Fe ±1.82, Co ±0.79 μB. The magnetic atoms are taken to be those of Fe and Co.", "The easiest direction is a. Spins along b cost 0.0103 meV per magnetic atom more, and along c, the hardest, 0.1352. The barrier between the first two is K = 0.072 MJ/m³, to within about 0.004 from the k-points and how they are summed.", "In meV per magnetic atom, the energy along b less that along a is made of +0.0079 from spin–orbit coupling in second variation with smearing, +0.0008 from removing the smearing and +0.0016 from the dipolar fields between the atoms (without a sample's shape). Half the change in each element's spin–orbit energy is Fe +0.0130, Co −0.0063, Al +0.0001, B +0.0001. That splits what two elements cause together equally between them, and would add up to the first part if second order were exact.", "Orbital moments are means over a site's atoms, projected on orthogonalised (Löwdin) atomic orbitals, in second variation, and positive where parallel to the atom's spin.", "The dipolar part is summed over the spin density of the run without spin–orbit coupling. It leaves out each atom's field on itself, taking an atom to be all the points that lie nearest to it. With touching spheres as the atoms, it would be +0.0015 meV per magnetic atom, in place of +0.0016.", "In its projected form, r²SCAN sees the spin density only along the direction that is being tested, so a tilt of the spins away from that direction has no exchange field.", "The finest k-mesh has 3,200 points. The directions' energies are summed on it by tetrahedra, which have no smearing but converge more slowly with the k-mesh. The density, the spin and orbital moments and the elements' shares have a Gaussian smearing of 0.1 eV. The PAW data and the cutoff, of 561 eV, are the defaults of the DFT code.", "The remaining notes are on the crystal's structure and ground state.", "The magnetic order is undecided, since the lowest states are too close to rank with confidence."]}, "run_times": {"this_property": ["r²SCAN single point (14 atoms, 400 k-points, spin-polarised): 30 s on 4 vCPUs (Intel Xeon).", "NumPy and SciPy, dipolar sum over the spin density: 9 s on 4 vCPUs (Intel Xeon).", "r²SCAN single point with force-theorem magnetic anisotropy, continued from the converged state (14 atoms, 400 k-points, 3,200-point k-mesh for the non-self-consistent bands, spin-polarised): 7.0 min on 4 vCPUs (Intel Xeon).", "Together these used 31 vCPU-minutes."]}}